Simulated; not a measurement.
{"formula": "Eu(SO4)F", "space_group": "Pnma", "property": "electric field gradients and quadrupole couplings", "method": {"name": "r²SCAN", "program": "dft", "known_error": "In our tests on 74 crystals, none a known magnet or with a U, 83 quadrupole couplings lay typically 10% from the measured ones, but small ones can be far off, and in four salts with nearly degenerate d orbitals Fe's Mössbauer splittings were mostly 1.6 to 3 times too large."}, "notes": ["The gradients are for atoms at rest. Vzz is the tensor's principal value of largest size. A coupling is the size of eQVzz/h, for the isotope's tabulated quadrupole moment Q (Stone, IAEA, INDC(NDS)-0833, 2021). A site's number counts its element's sites in the structure's order.", "Spin–orbit coupling is left out, which can move the gradients at and beside Eu. In our tests it moved some heavy elements' by next to nothing, and Bi's in Bi₂Se₃ by over half.", "The gradients are those of the magnetic state, whose order, uneven filling of the orbitals or slight distortion can give a site a gradient or an asymmetry that the structure's symmetry forbids. Where it makes a site's atoms differ, the largest is given. An NQR line leaves out the hyperfine field of that order, which would split it.", "The remaining notes are on the crystal's structure and ground state.", "r²SCAN puts Eu's filled 4f levels too high, which narrows the gap of a compound of divalent Eu or closes it, and its volume can be 5% too small. It also binds trivalent Eu too weakly, by about 0.6 eV for each Eu atom beyond its usual error, in our test against measurement.", "Beside the open 4f shell of trivalent Ce, Eu or Yb, the gap in r²SCAN usually opens at the 4f levels, and was 4 to 8 times too narrow in our tests on five oxides.", "r²SCAN can choose the wrong magnetic order, or give one to a crystal that really has none."], "caution": "The crystal's structure or ground state is in some doubt; see the notes after the results.", "structure": {"cell": {"a": 8.513, "b": 7.083, "c": 6.46}, "sites": [["Eu", "4c", 0.0537, 0.25, 0.1546], ["S", "4c", 0.4053, 0.25, 0.8104], ["O", "4c", 0.0149, 0.25, 0.5154], ["O", "4c", 0.2424, 0.25, 0.8775], ["O", "8d", 0.0628, 0.5844, 0.173], ["F", "4c", 0.2933, 0.25, 0.298]], "relaxed_in": "r²SCAN", "starting_structure": "a guess, made by putting other elements into another crystal's structure, and relaxing or resizing it with learned potentials"}, "values": {"sites": {"Eu": {"Vzz_1e21_V_per_m2": null}, "S": {"Vzz_1e21_V_per_m2": 1.69, "asymmetry": 0.73, "isotope": "33S", "quadrupole_coupling_size_MHz": 2.83, "highest_NQR_line_MHz": 1.54}, "O1": {"Vzz_1e21_V_per_m2": 13.4, "asymmetry": 0.14, "Vzz_axis": "towards a neighbouring S", "isotope": "17O", "quadrupole_coupling_size_MHz": 8.27, "highest_NQR_line_MHz": 2.47}, "O2": {"Vzz_1e21_V_per_m2": 13.4, "asymmetry": 0.13, "Vzz_axis": "towards a neighbouring S", "isotope": "17O", "quadrupole_coupling_size_MHz": 8.28, "highest_NQR_line_MHz": 2.47}, "O3": {"Vzz_1e21_V_per_m2": 13.8, "asymmetry": 0.21, "Vzz_axis": "towards a neighbouring S", "isotope": "17O", "quadrupole_coupling_size_MHz": 8.53, "highest_NQR_line_MHz": 2.54}, "F": {"Vzz_1e21_V_per_m2": 5.38, "asymmetry": 0.56}}}, "ground_state": {"method": "r²SCAN", "program": "dft", "energy_above_hull_meV_per_atom": 0, "magnetic_order": "ferromagnetic", "kind_of_order_is_decided_in_this_method": false}, "notes_on_the_results": {"notes": ["In 10²¹ V/m², Vzz comes out as −9.12 (asymmetry 0.17) at Eu. That isn't given as a value, since the f shell isn't half full, and this calculation can't be relied on for which of its orbitals are filled.", "By Löwdin's projections, O1's p orbital along the axis of Vzz holds 1.44 electrons, and the two across it 1.76 each on average; O2's p orbital along the axis of Vzz holds 1.45 electrons, and the two across it 1.77 each on average; O3's p orbital along the axis of Vzz holds 1.44 electrons, and the two across it 1.78 each on average. These counts move charge from anions to cations, so they compare only between sites with like neighbours, and to about 0.03 electron. In our tests such counts followed large changes of a gradient, but not always those of about 10%.", "The remaining notes are on the crystal's structure and ground state.", "Its Eu has a moment of about 6 μB, which marks it as trivalent, or nearly so. The real trivalent ion has no moment in its ground state, since its orbital moment, which is left out here, cancels its spin. r²SCAN also puts its one empty majority-spin 4f level at or just above the Fermi level, which closes any real gap or makes it far too narrow.", "The magnetic order is undecided, since the lowest states are too close to rank with confidence.", "The gap depends on the order: in r²SCAN and on the same k-points, another state, with opposed spins and no net moment, has a gap that is 0.06 eV wider.", "A distortion to a lower symmetry strains the crystal by up to 0.7% and shifts atoms by up to 0.08 Å, which is averaged out in the structure that is given."]}, "run_times": {"this_property": ["r²SCAN single point with electric field gradients (56 atoms, 48 k-points, spin-polarised): 9.9 min on 16 vCPUs (Intel Xeon).", "r²SCAN single point (56 atoms, 48 k-points, spin-polarised): 2.8 min on 16 vCPUs (AMD EPYC).", "Together these used 3.4 vCPU-hours."]}}